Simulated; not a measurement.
{"formula": "Ca3PtCu", "space_group": "Pmmn", "property": "electric field gradients and quadrupole couplings", "method": {"name": "r²SCAN", "program": "dft", "known_error": "These runs use's own PAW data, which differ from the ground state's."}, "notes": ["The gradients are for atoms at rest. Vzz is the tensor's principal value of largest size. A coupling is the size of eQVzz/h, for the isotope's tabulated quadrupole moment Q (Stone, IAEA, INDC(NDS)-0833, 2021). A site's number counts its element's sites in the structure's order.", "Spin–orbit coupling is left out, which can move the gradients at and beside Pt. In our tests it moved some heavy elements' by next to nothing, and Bi's in Bi₂Se₃ by over half.", "We haven't compared a gradient at Pt with measurement, so the known error doesn't cover it."], "caution": "Some of these results are doubtful; see the notes after them.", "values": {"sites": {"Ca1": {"Vzz_1e21_V_per_m2": 4.88, "asymmetry": 0.1, "isotope": "43Ca", "quadrupole_coupling_size_MHz": 4.82, "highest_NQR_line_MHz": 1.03}, "Ca2": {"Vzz_1e21_V_per_m2": 1.14, "asymmetry": 0.04, "isotope": "43Ca", "quadrupole_coupling_size_MHz": 1.12, "highest_NQR_line_MHz": 0.24}, "Pt": {"Vzz_1e21_V_per_m2": 13.4, "asymmetry": 0.35, "Vzz_axis": "along a"}, "Cu": {"Vzz_1e21_V_per_m2": 3.55, "asymmetry": 0.75, "isotope": "63Cu", "quadrupole_coupling_size_MHz": 18.9, "highest_NQR_line_MHz": 10.3}}}, "structure": {"origin_choice": 2, "cell": {"a": 4.299, "b": 9.099, "c": 6.574}, "sites": [["Ca", "2a", 0.25, 0.25, 0.2337], ["Ca", "4e", 0.25, 0.0536, 0.7236], ["Pt", "2b", 0.25, 0.75, 0.4636], ["Cu", "2b", 0.25, 0.75, 0.0829]], "relaxed_in": "r²SCAN", "starting_structure": "a calculated one from the Alexandria database"}, "ground_state": {"method": "r²SCAN", "program": "dft", "energy_above_hull_meV_per_atom": 73, "magnetic_order": "none"}, "notes_on_the_results": {"notes": ["By Löwdin's projections in the DFT code, Pt's d orbitals hold 9.22 electrons, and dxy + dx²−y² − (dxz + dyz)/2 − dz² is 0.00, with z along the axis of Vzz. These counts move charge from anions to cations, so they compare only between sites with like neighbours, and to about 0.03 electron. A positive imbalance makes Vzz more positive, but uneven p orbitals, which aren't counted, often outweigh it.", "The gradient at Pt is what is left of large parts that cancel.", "At Ca1, Ca2 and Cu, a coarser mesh of k-points may change the gradient by up to a quarter, or by 0.04 × 10²¹ V/m² where it is small."]}, "run_times": {"this_property": ["r²SCAN single point with electric field gradients (10 atoms, 1,512 k-points): 2.1 min on 4 vCPUs (Intel Xeon).", "r²SCAN single point with electric field gradients on a coarser k-mesh as a check (10 atoms, 700 k-points): 2.6 min on 4 vCPUs (Intel Xeon).", "r²SCAN single point (10 atoms, 360 k-points): 26 s on 4 vCPUs (AMD EPYC).", "Together these used 20 vCPU-minutes."]}}